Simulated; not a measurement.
{"formula": "BaPb4Te5", "space_group": "Immm", "property": "orbital make-up of the electronic states", "method": {"name": "r²SCAN+rVV10, with Löwdin's projections of the states", "program": "our DFT code", "known_error": "In our tests on 61 crystals, our DFT code and VASP agreed within 0.05 eV on a centre and 1 point on a share nine times in ten, but another choice of orbitals often changes a share by 10 to 60% of itself, and typically moves a centre by 0.1 eV, or by 0.3 for an early metal's d and 0.7 for a metal's p."}, "notes": ["Our DFT code projects the states on free atoms' orbitals, made orthogonal by Löwdin's method, and our own script averages over energy, so counts and shares are approximate.", "A shell's centre is the mean energy of the middle 80% of its filled states, over all its element's atoms, and its marks are the means around their 10% and 90% points. Its count includes its share of the bonds, so a formally empty shell has one too.", "Energies are from the valence-band top, and states are counted down to −17 eV. A shell may have gaps between its marks, so its centre is a mean and needn't be a level. Weight in a distant band can pull a mark far out, and the centre too.", "The shares of the highest filled and the lowest empty state are means over any states that are degenerate with them. Those within 0.3 eV can differ, since a flatter band nearby can outweigh that state.", "The rest of the states lies in shells that aren't named, such as most elements' outer s, or in no orbital, as between the atoms. Most metals' empty p shells aren't projected on, so their neighbours' counts and shares take in part of that weight.", "The empty d shell of Ba is projected on for the shares, and not for the counts.", "The d shell of Ba is wide enough to take in part of the neighbours' states, so its weight in the filled states can be too high.", "These states are calculated without spin–orbit coupling, which would split Ba 5p, Pb 6p and Te 5p, and could mix or swap the make-up of the band edges.", "The remaining notes are on the crystal's structure and ground state.", "Without spin–orbit coupling, the gap in r²SCAN+rVV10 of a compound of Pb, Bi or Po can be far wider than the real one, as it is in PbTe and Bi₂Te₃.", "With spin–orbit coupling a gap in r²SCAN+rVV10 is usually too narrow, so it needn't be nearer the real one than the gap without."], "structure": {"cell": {"a": 4.657, "b": 6.611, "c": 23.405}, "sites": [["Ba", "2a", 0, 0, 0], ["Pb", "4i", 0, 0, 0.203], ["Pb", "4i", 0, 0, 0.3985], ["Te", "2d", 0.5, 0, 0.5], ["Te", "4j", 0.5, 0, 0.1083], ["Te", "4j", 0.5, 0, 0.3023]], "relaxed_in": "r²SCAN+rVV10", "starting_structure": "a calculated one from the Alexandria database"}, "values": {"filled_shells": {"Ba 5p": {"electrons_per_atom": 6.0, "centre_eV": -12.88, "lower_mark_eV": -13.0, "upper_mark_eV": -11.9}, "Pb 6s": {"electrons_per_atom": 2.0, "centre_eV": -7.34, "lower_mark_eV": -9.6, "upper_mark_eV": -2.2}, "Pb 6p": {"electrons_per_atom": 1.8, "centre_eV": null, "lower_mark_eV": null, "upper_mark_eV": -1.1}, "Te 5s": {"electrons_per_atom": 1.8, "centre_eV": -10.23, "lower_mark_eV": -11.2, "upper_mark_eV": -7.8}, "Te 5p": {"electrons_per_atom": 4.6, "centre_eV": -1.59, "lower_mark_eV": -4.1, "upper_mark_eV": -0.4}}, "shares_within_0.3_eV_of_the_valence_band_top_percent": {"Te 5p": 76, "Pb 6s": 15, "Pb 6p": 4, "Ba 5d": 3, "the rest": 2}, "shares_within_0.3_eV_of_the_conduction_band_bottom_percent": {"Pb 6p": 78, "Te 5s": 12, "Te 5p": 5, "Ba 5d": 1, "the rest": 4}, "shares_of_the_highest_filled_state_percent": {"Te 5p": 66, "Pb 6s": 24, "Ba 5d": 7, "Pb 6p": 1, "the rest": 1}, "shares_of_the_lowest_empty_state_percent": {"Pb 6p": 83, "Te 5s": 12, "the rest": 4}}, "ground_state": {"method": "r²SCAN+rVV10", "program": "our DFT code", "energy_above_hull_meV_per_atom": 24, "magnetic_order": "none"}, "notes_on_the_results": {"notes": ["Part of Pb 6p lies far down, among the s bands, which pull its lower mark down to −9.5 eV, and can pull its centre too, which comes out at −2.91 eV, so neither is given as a value.", "The highest energy at which Ba 5p holds most of the states is −12.66 eV, and the next band begins 0.90 eV above that."]}, "run_times": {"this_property": ["Our DFT code, r²SCAN+rVV10 single point with density of states, 2 runs (10 atoms, 6×6×6 k-mesh, 12×12×12 k-mesh for the density of states): 73 to 82 s each on 16 vCPUs (Intel Xeon).", "Of these, the runs added for the analysis of the shells (methods run: r²SCAN+rVV10) used 19 vCPU-minutes.", "Of these, the runs added for the analysis of the band edges (methods run: r²SCAN+rVV10) used 22 vCPU-minutes.", "A calculation may also rest on runs that weren't added for it."]}}